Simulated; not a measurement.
{"formula": "Sc10Sn3As3", "space_group": "P-62m", "property": "electric field gradients and quadrupole couplings", "method": {"name": "r²SCAN", "program": "dft", "known_error": "In our tests on 74 crystals, none a known magnet or with a U, 83 quadrupole couplings lay typically 10% from the measured ones, but small ones can be far off, and in four salts with nearly degenerate d orbitals Fe's Mössbauer splittings were mostly 1.6 to 3 times too large."}, "notes": ["The gradients are for atoms at rest. Vzz is the tensor's principal value of largest size. A coupling is the size of eQVzz/h, for the isotope's tabulated quadrupole moment Q (Stone, IAEA, INDC(NDS)-0833, 2021). A site's number counts its element's sites in the structure's order.", "Spin–orbit coupling is left out, which can move the gradients at and beside Sn. In our tests it moved some heavy elements' by next to nothing, and Bi's in Bi₂Se₃ by over half.", "The gradients are those of the magnetic state, whose order, uneven filling of the orbitals or slight distortion can give a site a gradient or an asymmetry that the structure's symmetry forbids. Where it makes a site's atoms differ, the largest is given. An NQR line leaves out the hyperfine field of that order, which would split it."], "caution": "Some of these results are doubtful; see the notes after them.", "values": {"sites": {"Sc1": {"Vzz_1e21_V_per_m2": 3.43, "asymmetry": 0.85, "isotope": "45Sc", "quadrupole_coupling_size_MHz": 18.3, "highest_NQR_line_MHz": 3.61}, "Sc2": {"Vzz_1e21_V_per_m2": -1.77, "asymmetry": 0.19, "isotope": "45Sc", "quadrupole_coupling_size_MHz": 9.4, "highest_NQR_line_MHz": 2.01}, "Sc3": {"Vzz_1e21_V_per_m2": 0.24, "asymmetry": 0.0, "isotope": "45Sc", "quadrupole_coupling_size_MHz": 1.29, "highest_NQR_line_MHz": 0.276}, "Sn": {"Vzz_1e21_V_per_m2": 11.0, "asymmetry": 0.08}, "As": {"Vzz_1e21_V_per_m2": 5.49, "asymmetry": 0.06, "Vzz_axis": "along c", "isotope": "75As", "quadrupole_coupling_size_MHz": 41.3, "highest_NQR_line_MHz": 20.7}}}, "structure": {"cell": {"a": 8.185, "c": 5.909}, "sites": [["Sc", "3f", 0.2403, 0, 0], ["Sc", "3g", 0.7564, 0, 0.5], ["Sc", "4h", "1/3", "2/3", 0.2596], ["Sn", "3f", 0.6064, 0, 0], ["As", "3g", 0.3838, 0, 0.5]], "relaxed_in": "r²SCAN", "starting_structure": "a guess, made by putting other elements into a known structure and scaling its cell"}, "ground_state": {"method": "r²SCAN", "program": "dft", "energy_above_hull_meV_per_atom": 48, "magnetic_order": "antiferromagnetic"}, "notes_on_the_results": {"notes": ["By Löwdin's projections, As's p orbital along the axis of Vzz holds 1.32 electrons, and the two across it 1.38 each on average. These counts move charge from anions to cations, so they compare only between sites with like neighbours, and to about 0.03 electron. In our tests an imbalance of under 0.2 electron followed the gradient poorly.", "At Sc1, Sc2, Sc3 and Sn, a coarser mesh of k-points may change the gradient by up to a quarter, or by 0.04 × 10²¹ V/m² where it is small.", "Where the asymmetry is near 1, Vzz's sign and axis say little.", "The remaining notes are on the crystal's structure and ground state.", "Only some starts reach its moments, and DFT often gives such a metal moments that the real one lacks, so this one's may not be real."]}, "run_times": {"this_property": ["r²SCAN single point with electric field gradients, 2 runs (16 atoms, spin-polarised): 52 s (324 k-points) and 2.5 min (704 k-points) on 16 vCPUs.", "r²SCAN single point (16 atoms, 324 k-points, spin-polarised): 2.2 min on 16 vCPUs (Intel Xeon).", "Together these used 90 vCPU-minutes."]}}